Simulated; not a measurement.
{"formula": "Sr2Bi2O7", "space_group": "Imma", "property": "point defect", "of": {"defect": "La on Sr's site", "site": ["Sr", "4a", 0, 0, 0]}, "method": {"name": "HSE06 supercell at one k-point, with the atoms held where r²SCAN left them after a search in PBEsol, and corrected for its size", "program": "VASP 6.6.1, with our DFT code for the band gap and the permittivities, and pydefect 0.10.1 for the correction"}, "notes": ["Charges from +1 to −1 were calculated, in a supercell of 88 atoms whose images lie 11.1 Å apart. There, at one mean-value k-point, away from Γ, VASP relaxed eleven defect structures with PBEsol, and then, with r²SCAN, the best at each charge that the defect held. A relaxation stops, often at its first step in the second functional, once it is predicted to gain under 4 meV more in the first or 8 meV in the second, and that gain is counted. One that runs out of steps may have up to 50 meV left. The size correction (after Kumagai and Oba) uses a static permittivity of 15 to 24 by axis. Of two sites it is on the one that is lowest at a charge of +1, by 0.18 eV in PBEsol. Its other charges were started only there, and on another site its levels may differ.", "Only the nearest neighbours are listed, so longer bonds may be left out.", "A shallow level's depth isn't the hybrid's own, since the model takes its mass and permittivity from the study in r²SCAN."], "caution": "Some of these results are doubtful; see the notes after them.", "values": {"host_band_gap_eV": 1.67, "stable_charges": [1, 0], "further_charges_may_be_stable": true, "transition_levels": [{"charges": "+1/0", "above_valence_band_eV": 1.66, "below_conduction_band_eV": 0.01, "kind": "shallow donor"}]}, "structure": {"cell": {"a": 7.814, "b": 10.811, "c": 7.892}, "sites": [["Sr", "4a", 0, 0, 0], ["Sr", "4c", 0.25, 0.25, 0.25], ["Bi", "4b", 0, 0, 0.5], ["Bi", "4d", 0.25, 0.25, 0.75], ["O", "4e", 0, 0.25, 0.8526], ["O", "8h", 0, 0.0949, 0.2747], ["O", "16j", 0.2115, 0.1185, 0.5599]], "relaxed_in": "r²SCAN", "starting_structure": "a guess, made by putting other elements into another crystal's structure, and relaxing or resizing it with learned potentials"}, "ground_state": {"method": "r²SCAN", "program": "our DFT code", "energy_above_hull_meV_per_atom": 0, "magnetic_order": "none"}, "notes_on_the_results": {"notes": ["VASP then ran HSE06 on two of the defect's structures and on the perfect cell, with the atoms held. Those are the states that were stable in r²SCAN or might become so, with any other spin that lay lowest in PBEsol but that neither of the two could hold, and the hybrid hasn't tested any other charge. The valence-band top is the perfect cell's highest level, moved by r²SCAN's step from its k-point to the true top, and the gap of 1.7 eV is HSE06's by our DFT code. These values leave out spin–orbit coupling, which widens the ground state's gap by 0.04 eV.", "As the Fermi level rises through the gap, the defect's charge goes from +1 to 0. (+1/0) is shallow: no deeper state of its electron was found, and a hydrogen-like model with a calculated band mass of 0.3 free-electron masses binds it by roughly 0.013 eV. No negative state was found to be stable in the gap.", "Counting from the valence-band top, the study from r²SCAN's energies, in the same gap, has (+1/0) shallow, about 0.013 eV from the conduction-band bottom by a hydrogen-like model.", "At a charge of +1, it has 8 O at 2.32 to 2.75 Å, where Sr had 8 O at 2.40 to 2.94 Å.", "In HSE06 some of the charge is in a band at a charge of 0, so that state is left out.", "Where La has a partly filled d or f shell, its levels are less sure, since its structures and spins come from semilocal functionals, and a hybrid too can misplace such a shell. At a charge of −1 the extra electrons spread widely from each of the search's usual starting structures that settled in PBEsol, whose conduction band lies too low. So four distorted starting structures were relaxed again at a k-point where that band lies 0.67 eV higher. None gave a settled structure with those electrons localised in the gap. A DX centre isn't ruled out.", "These further numbers aren't settled. A state at a charge of 0 isn't counted, since some of the charge is in a band. If it is counted, then by HSE06's own states, at +1 and 0, (+1/0) lies 0.37 eV inside the conduction band. The energy of so spread an electron depends on the cell. At its one k-point, the perfect crystal's lowest empty level lies 0.48 eV above the conduction-band bottom, and the electron gains up to 0.10 eV by exchange with itself.", "The remaining notes are on the crystal's structure and ground state.", "At its size, the gap in r²SCAN is typically 20 to 40% too narrow, by our tests, and can be under half the real one."], "on_the_method": {"known_error": "Twenty donors' levels were 0.13 eV from measured ones on average, but the eight deeper than 0.1 eV were 0.3 off and the worst 1.2."}}, "run_times": {"this_property": ["Our DFT code, r²SCAN single point (22 atoms, 3×3×3 k-mesh): 12 s on 4 vCPUs (AMD EPYC).", "Our DFT code, HSE06 single point with band energies (22 atoms, 48 k-points, bands at 3 k-points): 16 min on 16 vCPUs (AMD EPYC).", "Our DFT code, r²SCAN single point with band energies (22 atoms, 4×4×4 k-mesh, bands at 4 k-points): 23 s on 4 vCPUs (AMD EPYC).", "Our DFT code, r²SCAN DFPT Γ-point phonons, permittivity and Born charges with their ground state (22 atoms, 4×4×4 k-mesh, further k-points of its own for the field's response): 2.1 min on 16 vCPUs (AMD EPYC).", "pydefect, finite-size charge corrections, 11 runs: 2 to 4 s each on 4 vCPUs (AMD EPYC), summing to 33 s.", "Its runs, timed or not, include those on the perfect crystal, and the semilocal search for the defect's structures."]}}